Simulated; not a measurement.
{"formula": "AgMgAsO4", "space_group": "I-4", "property": "point defect", "of": {"defect": "Si on As's site"}, "method": {"name": "r²SCAN supercell at one k-point, searched from several starting structures in PBEsol, corrected for its size, and set against HSE06's band edges", "program": "VASP 6.6.1, with our DFT code for the band edges and the permittivity, and pydefect 0.10.1 for the correction", "known_error": "Twenty-four acceptors' levels were 0.26 eV from measured ones on average, and mostly too deep, and localised holes were up to 0.8 eV too deep; formation energies were 0.5 eV off for Schottky and Frenkel pairs, nearly all in halides, and a like calculation of neutral oxygen vacancies was 0.8 eV off."}, "notes": ["Charges from +1 to −1 were calculated, in a supercell of 56 atoms whose images lie 10.5 Å apart. There, at one mean-value k-point, away from Γ, VASP relaxed ten defect structures with PBEsol, and then, with r²SCAN, the best at each charge that the defect held. A relaxation stops, often at its first step in the second functional, once it is predicted to gain under 4 meV more in the first or 8 meV in the second, and that gain is counted. One that runs out of steps may have up to 50 meV left. The size correction (after Kumagai and Oba) uses a static permittivity of 5.5 to 7.8 by axis.", "The remaining notes are on the crystal's structure and ground state.", "r²SCAN puts Cu's and Ag's filled d levels too high, so such a compound's gap is typically 0.8 to 1.5 eV too narrow, and can close."], "caution": "Some of these results are doubtful; see the notes after them.", "structure": {"cell": {"a": 5.25, "c": 7.857}, "sites": [["Ag", "2a", 0, 0, 0], ["Mg", "2b", 0, 0, 0.5], ["As", "2c", 0, 0.5, 0.25], ["O", "8g", 0.1494, 0.2806, 0.3713]], "relaxed_in": "r²SCAN", "starting_structure": "a calculated one from the Alexandria database"}, "values": {"host_band_gap_eV": 3.52, "stable_charges": [0, -1], "further_charges_may_be_stable": true, "transition_levels": [{"charges": "0/-1", "above_valence_band_eV": 2.05, "below_conduction_band_eV": 1.47, "kind": "hole localised at the defect"}], "formation_energy_with_fermi_level_at_valence_band_top_eV": {"+1": 1.97, "0": 1.19, "-1": 3.24}, "formation_energy_with_fermi_level_in_mid_gap_eV": 1.19, "growth_for_these_energies": {"chemical_potentials_from_elements_at_0_K_eV": {"Si": -7.2, "As": -2.32}, "in_equilibrium_with": ["the phases into which the crystal would decompose, in its place", "elemental Ag", "solid AgMg₄(AsO₄)₃ (structure by analogy)", "solid Ag₃AsO₄ (structure by analogy)", "solid SiO₂ from the Materials Project", "solid MgAs₂O₆ (structure by analogy)"]}, "unpaired_electrons": {"0": 1, "-1": 0}, "capture_of_a_carrier": {"charge_before": 0, "captures": "electron", "zero_phonon_line_eV": 1.47, "relaxation_energy_eV": 1.17, "mean_phonon_energy_meV": 52, "huang_rhys_factor": null, "classical_barrier_to_nonradiative_capture_eV": 0.02, "emission_peak_if_radiative_eV": null, "emission_width_at_300_K_eV": null}}, "ground_state": {"method": "r²SCAN", "program": "our DFT code", "energy_above_hull_meV_per_atom": 55, "magnetic_order": "none"}, "notes_on_the_results": {"notes": ["Aligned by the mean electrostatic potential, HSE06's valence-band top lies 0.94 eV below r²SCAN's, and its conduction-band bottom 0.45 eV above r²SCAN's, whose gap is 2.12 eV with the supercell's settings. Unless it is said below, a deep level stays put while those edges move, so its depth changes by that edge's shift.", "At the level (0/−1) the hole is localised on a single Ag (one with 4 O neighbours). Its energy is taken from the orbital that it empties, in the distorted cell with that orbital filled, since r²SCAN would spread it out, and moves with the valence-band top from r²SCAN to HSE06. It isn't known whether the defect can turn positive, since no starting structure put a second hole into the first one's distortion.", "At a charge of −1, it has 4 O at 1.63 Å, where As had 4 O at 1.69 Å. At a charge of 0 the defect has the localised hole. 65% of its orbital is on one Ag, with 21% in all on two O nearby. The Ag's 4 bonds to O, of 2.27 to 2.50 Å, change by between −0.14 and +0.30 Å. The Ag moves 0.45 Å relative to those neighbours.", "At a charge of +1 it or the atoms near it can rearrange, but the best such structure that was found misses being stable by 0.78 eV where it comes nearest: it has 4 O at 1.62 to 1.66 Å, where As had 4 O at 1.69 Å, and lies 0.4 Å off the site, and one Mg atom has moved 1.3 Å away from the defect's site.", "By these energies the crystal can't form from O₂ at 1000 K and 1 bar (−1.10 eV for O), so, of the growths that its competing phases allow, the one that needs the least of that gas is taken, whether or not it is the best. These energies put the crystal 55 meV per atom above its competing phases of other formulas, so it is taken as level with them, which narrows the chemical potentials' range or fixes them.", "At a charge of 0 the defect can capture an electron from the conduction-band bottom, which frees 1.47 eV. The atoms then move, by 6.8 amu^½ Å in mass-weighted distance, and give 1.17 eV to phonons, so the emission peaks at 0.30 eV. Of that relaxation, 0.33 eV is the correction for the cell's size, mostly for the ions' polarisation beyond it. The motion and its forces are only those within the cell. By the forces that set off that motion, the phonons' mean energy is 52 meV, and so the Huang–Rhys factor is 23. That makes the band 0.58 eV wide at half its height in the cold, and 0.66 eV at 300 K. The two states' parabolas cross 0.02 eV up, which is the classical barrier to capture without light. Any error in HSE06's gap passes into these energies. Stiff modes rule the phonons' mean energy, and far softer ones the atoms' motion, so that Huang–Rhys factor can't be trusted. By these energies so much of what the capture frees goes to phonons that it would hardly give light, so its peak and width are only for information. In our tests in GaN, this method's emission peaks were 0.15 to 0.9 eV too low.", "By this method a hole also traps itself in the perfect crystal, by 0.86 eV, so no more than the rest of its depth binds it to the defect.", "With the Fermi level less than 0.28 eV below the conduction-band bottom its energy is below zero, so it would form until it had pushed the Fermi level back. No growth is in equilibrium with so unstable a crystal. Its own atoms' chemical potentials are on average 0.06 eV higher than those that are used, and one element's may be many times that, which would shift the formation energies, but not the levels.", "Only the nearest neighbours are listed, so longer bonds may be left out. HSE06 often makes so wide a gap too narrow, by a few tenths of an eV or, in the widest, by over 2 eV, so levels may lie further from one edge or both than is given, and one just inside the true gap may be missed. The edges' error also passes into the formation energies of charged states, and of those with a shallow or localised carrier."]}, "run_times": {"this_property": ["Our DFT code, r²SCAN single point (7 atoms, 72 k-points): 6 s on 4 vCPUs (AMD EPYC).", "Our DFT code, HSE06 single point with band energies (7 atoms, 5×5×5 k-mesh, bands at 1 k-point): 24 s on 16 vCPUs (AMD EPYC).", "Our DFT code, r²SCAN single point with band energies (7 atoms, 6×6×6 k-mesh, bands at 4 k-points): 8 s on 4 vCPUs (AMD EPYC).", "Our DFT code, r²SCAN DFPT Γ-point phonons, permittivity and Born charges with their ground state (7 atoms, 5×5×5 k-mesh, further k-points of its own for the field's response): 15 s on 16 vCPUs (AMD EPYC).", "pydefect, finite-size charge corrections, 16 runs: 2 to 3 s each on 4 vCPUs (AMD EPYC), summing to 37 s.", "Its runs, timed or not, include those on the perfect crystal, and any on an element, but not those behind its hull of competing phases."]}}